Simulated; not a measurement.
{"formula": "ZnTaO3F", "space_group": "P-1", "property": "point defect", "of": {"defect": "O on F's site"}, "method": {"name": "HSE06 supercell at one k-point, with the atoms held where r²SCAN left them after a search in PBEsol, and corrected for its size", "program": "VASP 6.6.1, with our DFT code for the band gap and the permittivities, and pydefect 0.10.1 for the correction"}, "notes": ["Charges from +1 to −1 were calculated, in a supercell of 72 atoms whose images lie 9.9 Å apart. There, at one mean-value k-point, away from Γ, VASP relaxed ten defect structures with PBEsol, and then, with r²SCAN, the best at each charge that the defect held. A relaxation stops, often at its first step in the second functional, once it is predicted to gain under 4 meV more in the first or 8 meV in the second, and that gain is counted. One that runs out of steps may have up to 50 meV left. The size correction (after Kumagai and Oba) uses a static permittivity of 8.0 to 17.6 by axis.", "Each charge's spin was chosen at a k-point that splits degenerate levels, and in PBEsol unless another came close there, so a higher one may be the true one. Only the nearest neighbours are listed, so longer bonds may be left out.", "The remaining notes are on the crystal's structure and ground state.", "In a wide-gap oxide of Ti, V, Nb, Ta, Mo or W, the gap in r²SCAN is typically 0 to 15% below the measured edge of absorption, by our tests."], "values": {"host_band_gap_eV": 5.98, "stable_charges": [1, 0, -1], "transition_levels": [{"charges": "+1/0", "above_valence_band_eV": 0.28, "below_conduction_band_eV": 5.7}, {"charges": "0/-1", "above_valence_band_eV": 1.66, "below_conduction_band_eV": 4.32}]}, "structure": {"cell": {"a": 3.788, "b": 6.655, "c": 6.503, "alpha": 69.05, "beta": 88.51, "gamma": 87.3}, "sites": [["Zn", "2i", 0.1253, 0.3488, 0.2076], ["Ta", "2i", 0.2494, 0.1603, 0.7856], ["O", "2i", 0.212, 0.384, 0.9021], ["O", "2i", 0.2431, 0.3097, 0.4955], ["O", "2i", 0.2504, 0.9191, 0.1417], ["F", "2i", 0.2679, 0.8665, 0.739]], "relaxed_in": "r²SCAN", "starting_structure": "a calculated one from the Open Quantum Materials Database"}, "ground_state": {"method": "r²SCAN", "program": "our DFT code", "energy_above_hull_meV_per_atom": 33, "magnetic_order": "none"}, "notes_on_the_results": {"notes": ["VASP then ran HSE06 on three of the defect's structures and on the perfect cell, with the atoms held. Those are the states that were stable in r²SCAN or might become so, and the hybrid hasn't tested any other charge. The valence-band top is the perfect cell's highest level, moved by r²SCAN's step from its k-point to the true top, and the gap of 6.0 eV is HSE06's by our DFT code. These values leave out spin–orbit coupling, which narrows the ground state's gap by 0.02 eV.", "As the Fermi level rises through the gap, the defect's charge goes from +1 to 0, then −1. (+1/0) lies 0.28 eV above the valence-band top and 5.70 eV below the conduction-band bottom. (0/−1) lies 1.66 eV above the valence-band top and 4.32 eV below the conduction-band bottom.", "Counting from the valence-band top, the study from r²SCAN's energies, in the same gap, has (0/−1) at 1.63 eV.", "At a charge of −1, it has 2 Zn at 1.94 to 2.04 Å and 1 Ta at 1.94 Å, where F had 1 Zn at 2.05 Å and 1 Ta at 2.08 Å. At a charge of 0, with one unpaired electron and 84% of the atoms' spin on one O, it has 2 Zn at 2.02 to 2.21 Å and 1 Ta at 2.18 Å, where F had 1 Zn at 2.05 Å and 1 Ta at 2.08 Å. At a charge of +1, with two unpaired electrons and 50% of the atoms' spin on one O, it has 2 Zn at 2.03 to 2.14 Å and 1 Ta at 2.25 Å, where F had 1 Zn at 2.05 Å and 1 Ta at 2.08 Å, and lies 0.3 Å off the site.", "The study in r²SCAN doesn't count a charge of +1, since a carrier is too loosely held there. By that study one hole traps itself in the perfect crystal, and gains 0.71 eV. So the last hole may belong or pass to the host, and that charge may not be stable. In such a compound of Ta, HSE06's gap may be too wide as well as too narrow, and the levels' depths err with it."], "on_the_method": {"known_error": "This sort of defect wasn't checked systematically, but donors' levels deeper than 0.1 eV were 0.3 eV from measured ones on average, and anion vacancies' 0.5 eV."}}, "run_times": {"this_property": ["Our DFT code, r²SCAN single point (12 atoms, 54 k-points): 10 s on 4 vCPUs (AMD EPYC).", "Our DFT code, HSE06 single point with band energies (12 atoms, 45 k-points, bands at 8 k-points): 94 s on 16 vCPUs (AMD EPYC).", "Our DFT code, r²SCAN single point with band energies (12 atoms, 128 k-points, bands at 4 k-points): 14 s on 4 vCPUs (AMD EPYC).", "Our DFT code, r²SCAN DFPT Γ-point phonons, permittivity and Born charges with their ground state (12 atoms, 54 k-points, further k-points of its own for the field's response): 24 s on 16 vCPUs (AMD EPYC).", "pydefect, finite-size charge corrections, 12 runs: 2 to 4 s each on 4 vCPUs, summing to 28 s.", "Its runs, timed or not, include those on the perfect crystal, and the semilocal search for the defect's structures."]}}